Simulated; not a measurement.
{"formula": "MgNiIr2", "space_group": "Cm", "property": "relaxed structure and formation energy", "method": {"name": "r²SCAN", "program": "dft", "known_error": "On alloys and other crystals with few anions or none in our tests, it missed measured formation enthalpies by 0.05 eV per atom and volumes by 1.5% on average. Its competing phases and elements may have used any of our builds. Put on one zero, their energies agreed within 0.13 meV per atom in nine of ten, but about one magnetic run in fifty ended in another state."}, "notes": ["A learned potential took the relaxation's first steps, and DFT finished it. No distortion of lower symmetry was looked for, except any that an order of spins or orbitals brings, so the crystal may be unstable against one.", "The values with spin–orbit coupling rest on a further run, with no atom moved. All the others leave it out.", "The hull is built from a list of measured and predicted phases of these elements, in the same method. Most of those were relaxed by a learned potential and then loosely by DFT, which in a few left the potential's cell as it was.", "In our tests the cohesive energies of 22 transition metals missed by 0.4 eV per atom on average, and a compound carries its elements' errors in proportion.", "The states at the Fermi level are averaged over about 0.1 eV.", "A label such as Ir1 counts that element's sites, in the structure's order.", "The formation energy is relative to hcp Mg, ferromagnetic fcc Ni and fcc Ir.", "Our list of phases has no other structure of this formula, so none was compared."], "structure": {"cell": {"a": 8.986, "b": 2.753, "c": 4.531, "beta": 100.87}, "sites": [["Mg", "2a", 0, 0, 0], ["Ni", "2a", 0.2451, 0, 0.7859], ["Ir", "2a", 0.503, 0, 0.5027], ["Ir", "2a", 0.7586, 0, 0.3121]], "relaxed_in": "r²SCAN", "before_relaxation": {"source": "a calculated one from the Alexandria database", "space_group": "Cm", "cell": {"a": 9.043, "b": 2.772, "c": 4.592, "beta": 100.48}, "sites": [["Mg", "2a", 0, 0, 0], ["Ni", "2a", 0.2452, 0, 0.7849], ["Ir", "2a", 0.5023, 0, 0.5026], ["Ir", "2a", 0.7585, 0, 0.3101]]}}, "values": {"formation_energy_eV_per_atom": -0.141, "energy_above_hull_meV_per_atom": 110, "cohesive_energy_eV_per_atom": 5.29, "band_gap_eV": 0.0, "states_at_fermi_level_per_eV_per_atom": 0.6, "unenhanced_sommerfeld_coefficient_mJ_per_K2_per_mol_of_atoms": 1.4, "density_g_per_cm3": 14.11, "volume_Å3_per_atom": 13.76, "magnetic_order": "none", "formation_energy_with_spin_orbit_eV_per_atom": -0.143, "band_gap_with_spin_orbit_eV": 0.0, "states_at_fermi_level_with_spin_orbit_per_eV_per_atom": 0.62, "dimensions_of_bonding": 3, "is_polar": true, "nearest_neighbours_Å": {"Mg–Ni": 2.57, "Ni–Ir": 2.57, "Ir–Ir": 2.6}, "neighbours": {"Mg": "3 Ni (1 at 2.57 and 2 at 2.69 Å), 7 Ir at 2.64 to 2.84 Å and 2 Mg at 2.75 Å [cuboctahedron]", "Ni": "3 Mg (1 at 2.57 and 2 at 2.69 Å), 7 Ir at 2.57 to 2.85 Å and 2 Ni at 2.75 Å [cuboctahedron]", "Ir1": "5 Ir (3 at 2.60 and 2 at 2.75 Å), 4 Mg (2 at 2.64 and 2 at 2.66 Å) and 3 Ni (2 at 2.69 and 1 at 2.85 Å) [cuboctahedron]", "Ir2": "4 Ni (2 at 2.57 and 2 at 2.74 Å), 5 Ir (3 at 2.60 and 2 at 2.75 Å) and 3 Mg (1 at 2.80 and 2 at 2.84 Å) [cuboctahedron]"}, "lowest_mixture_of_other_formulas": [{"formula": "Mg2Ir3", "space_group": "C2/m", "share_of_atoms": 0.417, "formation_energy_eV_per_atom": -0.377, "structure_is_from": "the Materials Project"}, {"formula": "MgIr3", "space_group": "Imm2", "share_of_atoms": 0.333, "formation_energy_eV_per_atom": -0.28, "structure_is_by_analogy": true}, {"formula": "Ni", "share_of_atoms": 0.25}], "energy_above_that_mixture_meV_per_atom": 110}, "notes_on_the_results": {"notes": ["No lower state came from starting with parallel or opposed spins. The first, coarse run had moments, which died in the relaxation."]}, "run_times": {"relaxation_and_ground_state": ["The learned potential PET-OMat, first guess at the structure, which DFT may not use (4 atoms): 6 s on 4 vCPUs (AMD EPYC).", "r²SCAN single point, 8 runs: from 17 s (4 atoms, 160 k-points, spin-polarised) to 61 s (8 atoms, 320 k-points, spin-polarised, light settings) on 4 vCPUs (Intel Xeon), summing to 4.2 min.", "r²SCAN single point, 2 runs (8 atoms, 320 k-points, spin-polarised, light settings): 21 to 34 s each on 16 vCPUs (Intel Xeon).", "r²SCAN relaxation, 3 runs (4 atoms): from 19 s (4,320 k-points, 5 steps) to 28 s (756 k-points, spin-polarised, 6 steps) on 16 vCPUs, summing to 73 s.", "r²SCAN single point with band energies (4 atoms, 960 k-points, bands at 1,038 k-points): 13 s on 16 vCPUs (Intel Xeon).", "r²SCAN single point with density of states (4 atoms, 3,072 k-points): 24 s on 16 vCPUs (Intel Xeon).", "r²SCAN+SOC single point with density of states (4 atoms, 3,072 k-points): 55 s on 16 vCPUs (Intel Xeon).", "Together these used 76 vCPU-minutes."]}}